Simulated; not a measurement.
{"formula": "C6Br2F4", "space_group": "P2_1/c", "property": "effective masses", "method": {"name": "r²SCAN+rVV10 without spin–orbit coupling or phonons, as the bare bands' conductivity masses, averaged over each edge's carriers at 300 K", "program": "The DFT code and BoltzTraP2 26.3.1"}, "notes": ["A carrier's mass is the harmonic mean over directions.", "The distance to the next band is the least at one k-point, among the states within 0.1 eV of the edge.", "Values are capped at 50 mₑ. A heavier mass is only rough, and the interpolation's noise can make it far too light.", "Coordinates of k are in the reciprocal axes of the conventional cell.", "The remaining notes are on the crystal's structure and ground state.", "In a crystal of molecules, the gap in r²SCAN+rVV10 was typically 35 to 45% narrower than by G₀W₀ in our tests."], "caution": "Some of these results are doubtful; see the notes after them.", "values": {"electron_mass_mₑ": 0.7, "electron_masses_by_direction_mₑ": {"at 2° from [10−1]": 0.54, "along b": 0.63, "at 12° from [101]": 1.1}, "electron_density_of_states_mass_mₑ": 0.71, "effective_density_of_conduction_states_at_300_K_per_cm3": 1.5e+19, "conduction_bottom_at": "Γ", "distance_to_the_next_conduction_band_eV": 0.02, "hole_mass_mₑ": 4.2, "hole_masses_by_direction_mₑ": {"along b": 1.8, "at 2° from c": 6.6, "at 2° from the normal to the bc plane": "over 50"}, "hole_density_of_states_mass_mₑ": 7.4, "effective_density_of_valence_states_at_300_K_per_cm3": 5.1e+20, "valence_top_at": "near k = (0.23, 0, 0.06)", "distance_to_the_next_valence_band_eV": 0.0}, "structure": {"cell": {"a": 6.028, "b": 24.15, "c": 5.006, "beta": 94.79}, "sites": [["C", "4e", 0.0173, 0.1794, 0.1779], ["C", "4e", 0.0623, 0.1071, 0.8586], ["C", "4e", 0.1378, 0.5834, 0.582], ["C", "4e", 0.1394, 0.1551, 0.9869], ["C", "4e", 0.1844, 0.657, 0.2613], ["C", "4e", 0.2592, 0.6089, 0.3922], ["Br", "4e", 0.2462, 0.5201, 0.7633], ["Br", "4e", 0.3523, 0.692, 0.0126], ["F", "4e", 0.0966, 0.2248, 0.3012], ["F", "4e", 0.1823, 0.085, 0.6748], ["F", "4e", 0.3288, 0.1782, 0.9246], ["F", "4e", 0.4532, 0.5872, 0.3379]], "relaxed_in": "r²SCAN+rVV10", "starting_structure": "a measured one from the Crystallography Open Database"}, "ground_state": {"method": "r²SCAN+rVV10", "program": "dft", "energy_above_hull_meV_per_atom": 286, "magnetic_order": "none"}, "notes_on_the_results": {"notes": ["The valence band comes within 0.02 eV of its top at Γ too.", "Holes, whose edge lies at a point near k = (0.23, 0, 0.06): 1.82 mₑ along b, 6.59 at 2° from c and 83 at 2° from the normal to the bc plane, with a harmonic mean of 4.21. Their band comes within 0.02 eV of that edge at Γ, where the gap counts as direct. Their density-of-states mass, with all bands and valleys, is 7.41 mₑ. At the edge's own wavevector, the next band lies 0.12 eV lower. Among the states within 0.1 eV of the edge, that vertical distance falls to zero.", "The interpolation failed our checks on a uniform k-mesh of 72 points, so these masses are from one of 216, with any finer points near the band edges.", "A check of the slopes at some points suggests that the interpolation makes the holes about 8% too heavy."], "on_the_method": {"known_error": "We have no test on crystals of molecules or on bands as narrow as its holes', whose masses depend strongly on the functional, and whose real carriers often hop as small polarons."}}, "run_times": {"this_property": ["r²SCAN+rVV10 single point with band energies, 14 runs (48 atoms, 18 k-points): from 13 s (bands at 1 k-point) to 3.0 min (bands at 320 k-points) on 16 vCPUs, summing to 20 min.", "BoltzTraP2, band interpolation and Boltzmann transport (48 atoms, 11 bands, 717 irreducible k-points): 11 s on 4 vCPUs (AMD EPYC).", "BoltzTraP2, band interpolation and Boltzmann transport (48 atoms, 11 bands, 1,992 irreducible k-points): 80 s on 32 vCPUs (AMD EPYC).", "Together these used 5.9 vCPU-hours."]}}